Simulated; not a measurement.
{"formula": "Tl2AlPu3O12", "space_group": "C2/m", "property": "orbital make-up of the electronic states", "method": {"name": "r²SCAN+U (U = 1 eV on Pu), with Löwdin's projections of the states", "program": "dft", "known_error": "We haven't tested it with a U on an f shell, and without a U another choice of orbitals often changes a share by 10 to 60% of itself, and typically moves a centre by 0.1 eV, or by 0.3 for an early metal's d and 0.7 for a metal's p."}, "notes": ["The DFT code projects the states on free atoms' orbitals, made orthogonal by Löwdin's method, and our own script averages over energy, so counts and shares are approximate.", "A shell's centre is the mean energy of the middle 80% of its filled states, over all its element's atoms, and its marks are the means around their 10% and 90% points. Its count includes its share of the bonds, so a formally empty shell has one too.", "What a shell has below the lowest energy that is counted, as in the 2s bands of N, O and F, is left out, so its count can be short.", "Energies are from the valence-band top, and states are counted down to −12 eV, or −17 for Tl 6s. A shell may have gaps between its marks, so its centre is a mean and needn't be a level. Weight in a distant band can pull a mark far out, and the centre too.", "The U lowers the filled states of the shell that it acts on and raises the empty ones, so these figures depend on its size.", "In reality the 5f states of Pu are much changed by spin–orbit coupling and by correlation, which are left out, so their figures are only a rough guide.", "The shares of the highest filled and the lowest empty state are means over any states that are degenerate with them. Those within 0.3 eV can differ, since a flatter band nearby can outweigh that state.", "The rest of the states lies in shells that aren't named, such as most elements' outer s, or in no orbital, as between the atoms. Most metals' empty p shells aren't projected on, so their neighbours' counts and shares take in part of that weight.", "The d shell of Pu is wide enough to take in part of the neighbours' states, so its weight in the filled states can be too high.", "These states are calculated without spin–orbit coupling, which would split Tl 6p.", "The remaining notes are on the crystal's structure and ground state.", "With spin–orbit coupling a gap in r²SCAN+U is usually too narrow, so it needn't be nearer the real one than the gap without.", "r²SCAN+U can choose the wrong magnetic order, or give one to a crystal that really has none.", "With a U, an order of the f orbitals can distort a crystal far more than it really does."], "caution": "The crystal's structure or ground state is in some doubt; see the notes after the results.", "structure": {"cell": {"a": 12.146, "b": 7.774, "c": 7.173, "beta": 125.68}, "sites": [["Tl", "4i", 0.3692, 0, 0.6013], ["Al", "2a", 0, 0, 0], ["Pu", "2c", 0, 0, 0.5], ["Pu", "4e", 0.25, 0.25, 0], ["O", "4i", 0.0675, 0, 0.324], ["O", "4i", 0.225, 0, 0.84], ["O", "8j", 0.097, 0.2962, 0.7053], ["O", "8j", 0.1314, 0.1712, 0.0843]], "relaxed_in": "r²SCAN+U (U = 1 eV on Pu)", "starting_structure": "a calculated one from the Alexandria database"}, "values": {"filled_shells": {"Tl 6s": {"electrons_per_atom": 1.8, "centre_eV": -2.55, "lower_mark_eV": -4.8, "upper_mark_eV": -1.0}, "Tl 6p": {"electrons_per_atom": 0.4, "centre_eV": -2.93, "lower_mark_eV": -4.5, "upper_mark_eV": -0.9}, "Al 3p": {"electrons_per_atom": 0.6, "centre_eV": -4.04, "lower_mark_eV": -5.2, "upper_mark_eV": -1.7}, "Pu 6d": {"electrons_per_atom": 1.6, "centre_eV": -3.63, "lower_mark_eV": -4.9, "upper_mark_eV": -1.9}, "Pu 5f": {"electrons_per_atom": 4.8, "centre_eV": -1.68, "lower_mark_eV": -3.4, "upper_mark_eV": -0.3}, "O 2p": {"electrons_per_atom": 4.5, "centre_eV": -2.5, "lower_mark_eV": -4.5, "upper_mark_eV": -0.6}}, "shares_within_0.3_eV_of_the_valence_band_top_percent": {"O 2p": 56, "Pu 5f": 37, "Tl 6s": 1, "Tl 6p": 1, "Pu 6d": 1, "the rest": 5}, "shares_within_0.3_eV_of_the_conduction_band_bottom_percent": {"Pu 5f": 79, "O 2p": 17, "Tl 6p": 1, "the rest": 3}, "shares_of_the_highest_filled_state_percent": {"O 2p": 59, "Pu 5f": 31, "Pu 6d": 1, "Tl 6p": 1, "the rest": 8}, "shares_of_the_lowest_empty_state_percent": {"Pu 5f": 84, "O 2p": 9, "the rest": 6}}, "ground_state": {"method": "r²SCAN+U", "program": "dft", "energy_above_hull_meV_per_atom": 202, "magnetic_order": "antiferromagnetic"}, "notes_on_the_results": {"notes": ["The remaining notes are on the crystal's structure and ground state.", "The crystal's relaxation began in space group R-3m with 18 atoms in the primitive cell, and didn't keep that symmetry.", "The ground state's moments on plutonium are the spins alone, without the orbital moments that spin–orbit coupling brings. The real moments on plutonium, and their order, may be quite different, or they may vanish.", "The electrons with a U may settle in several states, and this is the lowest that a search found in this cell.", "The ground state's band edges weren't searched for again with spin–orbit coupling, so its gap with that may be too wide."]}, "run_times": {"this_property": ["r²SCAN+U single point with density of states (36 atoms, 48 k-points, 405-point k-mesh for the density of states, spin-polarised): 4.2 min on 16 vCPUs (Intel Xeon)."]}}